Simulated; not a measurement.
{"formula": "MgFe2(PO4)2", "space_group": "P1", "property": "relaxed structure and formation energy", "method": {"name": "r²SCAN+U (U = 2.5 eV on Fe)", "program": "dft", "known_error": "On oxides and halides with a U in our tests, it missed measured formation enthalpies by 0.03 eV per atom and volumes by 1% on average. Its competing phases and elements may have used any of our builds. Put on one zero, their energies agreed within 0.13 meV per atom in nine of ten, but about one magnetic run in fifty ended in another state."}, "notes": ["A learned potential took the relaxation's first steps, and DFT finished it. No distortion of lower symmetry was looked for, except any that an order of spins or orbitals brings, so the crystal may be unstable against one.", "The hull is built from a list of measured and predicted phases of these elements, in the same method. Most of those were relaxed by a learned potential and then loosely by DFT, which in a few left the potential's cell as it was.", "The energies of the metals with a U, and of O₂, F₂ and Cl₂, each have a shift that is fitted to measured formation enthalpies.", "A label such as Fe1 counts that element's sites, in the structure's order.", "The formation energy is relative to hcp Mg, Fe's fitted energy, black P (measured enthalpies usually start from red P or else from white P, which lies higher) and O₂'s fitted energy.", "Our list of phases has no other structure of this formula, so none was compared.", "The relaxed crystal is itself among the listed phases, one from the Materials Project.", "Its gap is called direct or indirect in the zone of the magnetic cell, which is twice as large as the crystal's primitive cell and folds its bands.", "In our tests on oxides, the gap in r²SCAN with a U missed measured ones by 0.5 eV on average, and was about as often too wide as too narrow.", "r²SCAN+U can choose the wrong magnetic order, or give one to a crystal that really has none."], "caution": "Some of these results are doubtful; see the notes after them.", "structure": {"cell": {"a": 4.986, "b": 5.132, "c": 6.54, "alpha": 74.91, "beta": 87.43, "gamma": 67.2}, "sites": [["Mg", "1a", 0, 0, 0], ["Fe", "1a", 0.2293, 0.2887, 0.3586], ["Fe", "1a", 0.6544, 0.7954, 0.747], ["P", "1a", 0.3198, 0.4079, 0.8433], ["P", "1a", 0.5993, 0.6791, 0.2756], ["O", "1a", 0.1148, 0.7362, 0.7689], ["O", "1a", 0.1995, 0.2625, 0.0402], ["O", "1a", 0.3011, 0.6762, 0.2246], ["O", "1a", 0.333, 0.2319, 0.6812], ["O", "1a", 0.5612, 0.8789, 0.4261], ["O", "1a", 0.6327, 0.3889, 0.8812], ["O", "1a", 0.7178, 0.8057, 0.0682], ["O", "1a", 0.8104, 0.3692, 0.3843]], "relaxed_in": "r²SCAN+U (U = 2.5 eV on Fe)", "before_relaxation": {"source": "a calculated one from the Materials Project", "space_group": "P1", "cell": {"a": 5.003, "b": 5.226, "c": 6.609, "alpha": 75.42, "beta": 87.76, "gamma": 67.81}, "sites": [["Mg", "1a", 0, 0, 0], ["Fe", "1a", 0.2306, 0.2968, 0.3617], ["Fe", "1a", 0.6501, 0.7911, 0.747], ["P", "1a", 0.3161, 0.4024, 0.848], ["P", "1a", 0.5944, 0.692, 0.2759], ["O", "1a", 0.113, 0.7253, 0.7722], ["O", "1a", 0.1958, 0.2641, 0.0465], ["O", "1a", 0.2944, 0.686, 0.2281], ["O", "1a", 0.3219, 0.224, 0.6895], ["O", "1a", 0.559, 0.8931, 0.4246], ["O", "1a", 0.6301, 0.3866, 0.8818], ["O", "1a", 0.7102, 0.8139, 0.0671], ["O", "1a", 0.8041, 0.3902, 0.3866]]}}, "values": {"formation_energy_eV_per_atom": -2.382, "energy_above_hull_meV_per_atom": 37, "band_gap_eV": 2.68, "gap_is_direct": true, "least_direct_gap_eV": 2.68, "density_g_per_cm3": 3.64, "volume_Å3_per_atom": 11.43, "magnetic_order": "antiferromagnetic", "kind_of_order_is_decided_in_this_method": true, "net_moment_μB_per_formula_unit": 0.0, "dimensions_of_bonding": 3, "is_polar": true, "nearest_neighbours_Å": {"P–O": 1.52, "Fe–O": 1.97, "Mg–O": 1.99}, "neighbours": {"Mg": "5 O at 1.99 to 2.20 Å [distorted MgO₅ square pyramid; 1 more O at 2.91 Å]", "Fe1": "5 O at 1.97 to 2.14 Å [FeO₅ trigonal bipyramid]", "Fe2": "6 O (5 at 2.07 to 2.20 and 1 at 2.82 Å) [1 more O at 3.24 Å]", "P1 and P2": "4 O at 1.52 to 1.55 Å", "O1": "1 P at 1.55 Å, 1 Mg at 2.20 Å and 2 Fe at 2.20 and 2.82 Å", "O2, O3, O6 and O7": "1 P at 1.53 to 1.55 Å, 1 Mg at 1.99 to 2.10 Å and 1 Fe at 2.08 to 2.16 Å", "O4 and O5": "1 P at 1.55 Å and 2 Fe at 2.06 to 2.13 Å", "O8": "1 P at 1.52 Å and 1 Fe at 1.97 Å (P–O–Fe 116°)"}, "shortest_distances_of_other_pairs_Å": {"Fe–P": 2.98, "Mg–Fe": 3.06, "Fe–Fe": 3.21}, "lowest_mixture_of_other_formulas": [{"formula": "Fe3(PO4)2", "space_group": "P2_1/c", "share_of_atoms": 0.667, "formation_energy_eV_per_atom": -2.156, "structure_is_from": "the Materials Project"}, {"formula": "Mg3(PO4)2", "space_group": "P2_1/c", "share_of_atoms": 0.333, "formation_energy_eV_per_atom": -2.946, "structure_is_from": "the Materials Project"}], "energy_above_that_mixture_meV_per_atom": 37}, "notes_on_the_results": {"notes": ["Through its 5 O, Mg shares an edge with 1 Fe, and corners with 4 Fe and 5 P. Through its 5 O, Fe1 shares an edge with 1 Fe, and corners with 2 Mg and 5 P. Through its 6 O, Fe2 shares edges with 1 Mg, 1 Fe and 1 P, and corners with 2 Mg, 2 Fe (Fe–O–Fe 167°) and 4 P. Through its 4 O, P1 shares an edge with 1 Fe, and corners with 3 Mg and 4 Fe. Through its 4 O, P2 shares corners with 2 Mg and 5 Fe.", "Occupations of the d shells' natural orbitals, out of 1 for each spin, with U = 2.5 eV on Fe: Fe1, majority 1.00 × 3, 0.99 × 2 and minority 0.99, 0.10, 0.06, 0.05, 0.03; Fe2, majority 1.00 × 3, 0.99 × 2 and minority 0.99, 0.10, 0.06, 0.04, 0.03.", "The electrons with a U may settle in several states, and this is the lowest that a search found in this cell."]}, "run_times": {"relaxation_and_ground_state": ["The learned potential PET-OMat, first guess at the structure, which DFT may not use (13 atoms): 18 s on 4 vCPUs (AMD EPYC).", "r²SCAN+U single point, 10 runs (13 atoms): from 14 s (75 k-points, light settings) to 42 s (75 k-points, spin-polarised) on 4 vCPUs (AMD EPYC), summing to 5.1 min.", "r²SCAN+U single point, 19 runs (spin-polarised): from 8 s (26 atoms, 24 k-points, light settings) to 77 s (26 atoms, 140 k-points) on 16 vCPUs (AMD EPYC), summing to 6.3 min.", "r²SCAN+U search for the lowest filling of the orbitals, 2 runs (spin-polarised, light settings): 48 s (13 atoms, 18 k-points) and 57 s (26 atoms, 12 k-points) on 4 vCPUs (AMD EPYC).", "r²SCAN+U relaxation (13 atoms, 60 k-points, spin-polarised, 7 steps): 22 s on 16 vCPUs (AMD EPYC).", "r²SCAN+U single point with band energies, 2 runs (26 atoms, 140 k-points, spin-polarised): 57 s (bands at 7 k-points) and 98 s (bands at 139 k-points) on 16 vCPUs (AMD EPYC).", "Together these used 3.0 vCPU-hours."]}}